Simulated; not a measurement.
{"formula": "Ta2O5", "space_group": "C2/c", "property": "point defect", "of": {"defect": "Mg on Ta's site"}, "method": {"name": "HSE06 supercell at one k-point, with the atoms relaxed from where r²SCAN left them after a search in PBEsol, and corrected for its size, with r²SCAN's changes of energy in a larger supercell of 168 atoms", "program": "VASP 6.6.1, with our DFT code for the band gap and the permittivities, and pydefect 0.10.1 for the correction", "known_error": "This sort of defect wasn't checked systematically, but donors' levels deeper than 0.1 eV were 0.3 eV from measured ones on average, and anion vacancies' 0.5 eV; it binds localised holes less deeply than our study in r²SCAN, by up to 2 eV in the widest gaps; those tests had no larger supercell and no relaxation in the hybrid. This method failed a later check on impurities of many sorts, though it would have passed without the cases in Ge. It missed 11 of 52 measured levels, and we allowed at most a fifth. With each missed one put at a band edge, it was off by 17% of the gap on average, and a guess of mid-gap by 24%. That leaves out 54 more, which it hadn't settled or hadn't been run for. Of the 33 in hosts other than Ge it missed 2, and was off by 9%, against that guess's 24%."}, "notes": ["Charges from +3 to −3 were calculated, in a supercell of 70 atoms whose images lie 9.7 Å apart. There, at one mean-value k-point, away from Γ, VASP relaxed 84 defect structures with PBEsol, and then, with r²SCAN, the best at each charge that the defect held. A relaxation stops, often at its first step in the second functional, once it is predicted to gain under 4 meV more in the first or 8 meV in the second, and that gain is counted. One that runs out of steps may have up to 50 meV left. The size correction (after Kumagai and Oba) uses a static permittivity of 20 to 47 by axis.", "This Mg has no valence electron left to give once the defect's charge is −3, so at +1 the further holes are on the host's atoms. Only the nearest neighbours are listed, so longer bonds may be left out.", "In such a compound of Ta, HSE06's gap may be too wide as well as too narrow, and the levels' depths err with it.", "The remaining notes are on the crystal's structure and ground state.", "In a wide-gap oxide of Ti, V, Nb, Ta, Mo or W, the gap in r²SCAN is typically 0 to 15% below the measured edge of absorption, by our tests."], "caution": "Some of these results are doubtful; see the notes after them.", "structure": {"cell": {"a": 12.82, "b": 4.867, "c": 5.534, "beta": 103.83}, "sites": [["Ta", "8f", 0.1403, 0.2463, 0.2653], ["O", "4e", 0, 0.1032, 0.25], ["O", "8f", 0.1103, 0.4452, 0.975], ["O", "8f", 0.2049, 0.0707, 0.6276]], "relaxed_in": "r²SCAN", "starting_structure": "a calculated one from the Open Quantum Materials Database"}, "values": {"host_band_gap_eV": 4.7, "stable_charges": null, "transition_levels": [{"charges": "+2/+1", "above_valence_band_eV": 0.92, "below_conduction_band_eV": 3.79}, {"charges": "+1/0", "above_valence_band_eV": 1.38, "below_conduction_band_eV": 3.32}, {"charges": "0/-2", "above_valence_band_eV": null, "below_conduction_band_eV": null}, {"charges": "-2/-3", "above_valence_band_eV": 1.57, "below_conduction_band_eV": 3.14}]}, "ground_state": {"method": "r²SCAN", "program": "our DFT code", "energy_above_hull_meV_per_atom": 0, "magnetic_order": "none"}, "notes_on_the_results": {"notes": ["VASP then relaxed the perfect cell and eight of the defect's structures in HSE06, on the same lattice. The perfect cell's atoms moved by up to 0.04 Å, which gained 0.08 eV, and the defect's structures were given the same moves beforehand. The valence-band top is the perfect cell's highest level, moved by r²SCAN's step from its k-point to the true top. The gap of 4.70 eV is HSE06's by our DFT code on r²SCAN's structure, plus the 0.01 eV by which relaxing widened it at the cell's k-point. These values leave out spin–orbit coupling, which narrows the ground state's gap by 0.04 eV.", "The study in r²SCAN has these doubts. The closed shell at a charge of −1 came out unstable beside a stable open one, from whose structure it wasn't started. So a lower form or spin of it may have been missed, and its energy and levels aren't settled. By this method a hole also traps itself in the perfect crystal, by 0.51 eV, so no more than the rest of its depth binds it to the defect. The hybrid started only from its structures, so a level beside a charge of −1 isn't settled here either.", "With r²SCAN, VASP also relaxed the states that are stable or nearly so in a larger supercell, of 168 atoms whose images lie 12.8 Å apart, and corrected them likewise. That changed their energies by +0.31 eV at +2, +0.04 eV at +1, +0.02 eV at 0, +0.04 eV at −1, +0.10 eV at −2 and +0.21 eV at −3. HSE06 wasn't run in that cell, and its energies at those charges are given the same changes. A still larger cell might move a level by up to as much again, either way.", "Not every state passed its checks in the larger supercell: at a charge of +3, a filled level lies too near an empty one there to be sure that it holds its electrons. So that cell gives no settled energy at a charge of +3. Any figure for that charge is only rough, and takes its change from the nearest states that passed, as +0.31 eV at +3.", "At so high a charge as −3, a cell of twice the volume isn't known to be more accurate than the first, so what rests on its change there is less sure.", "As the Fermi level rises through the gap, the defect's charge seems to go from +2 to +1, then 0, then −2, then −3. (+2/+1) lies 0.92 eV above the valence-band top and 3.79 eV below the conduction-band bottom. (+1/0) lies 1.38 eV above the valence-band top and 3.32 eV below the conduction-band bottom. (0/−2) isn't settled, and came out 1.56 eV above the valence-band top and 3.14 eV below the conduction-band bottom. It takes more than one electron at once (negative U), and there the charge −1 lies 0.29 eV higher. (−2/−3) lies 1.57 eV above the valence-band top and 3.14 eV below the conduction-band bottom.", "At a charge of −3, it has 6 O at 1.96 to 2.20 Å, where Ta had 6 O at 1.83 to 2.15 Å. At a charge of −2, with one unpaired electron and 80% of the atoms' spin on one O, it has 6 O at 2.00 to 2.19 Å, where Ta had 6 O at 1.83 to 2.15 Å. At a charge of 0, with one unpaired electron and 95% of the atoms' spin on two O, it has 6 O at 1.99 to 2.11 Å, where Ta had 6 O at 1.83 to 2.15 Å, and lies 0.4 Å off the site, and one O atom has moved 1.4 Å off its site, and two O have formed a bond of 1.34 Å. At a charge of +1, it has 6 O at 2.00 to 2.40 Å, where Ta had 6 O at 1.83 to 2.15 Å, and lies 0.3 Å off the site, and one O atom has moved 1.8 Å off its site, and two O have formed a bond of 1.43 Å. At a charge of +2, with one unpaired electron and 84% of the atoms' spin on two O, it has 4 O at 1.84 to 2.03 Å, where Ta had 6 O at 1.83 to 2.15 Å (of which 3 O are now 2.30 to 3.14 Å away), and lies 1.4 Å off the site, and one O atom has moved 1.6 Å towards the defect's site, and two O have formed a bond of 1.28 Å.", "At a charge of −1 it can rearrange, but the best such structure that was found seems to miss being stable by 0.29 eV (which isn't settled) where it comes nearest: it has 6 O at 1.93 to 2.21 Å, where Ta had 6 O at 1.83 to 2.15 Å, and one O atom has moved 0.7 Å off its site, and two O have formed a bond of 1.48 Å.", "The defect's own relaxation in HSE06 gained 0.24 eV at +3, 0.09 eV at +2, 0.10 eV at +1, 0.02 eV at 0, 0.02 eV at −1, 0.03 eV at −2 and 0.01 eV at −3. With self-interaction taken out, the study in r²SCAN traps a hole 1.47 eV from the valence-band top, at a charge of −2. Methods can differ by half an eV or more on such a carrier, even on one structure.", "The following capture's numbers are only for information, and aren't settled, since one of its two states isn't counted as stable. At a charge of 0 the defect can capture an electron from the conduction-band bottom, which frees 2.86 eV. The atoms then move, by 12.4 amu^½ Å in mass-weighted distance, and give 2.09 eV to phonons, so the emission peaks at 0.76 eV. Of that relaxation, 0.35 eV is the correction for the cell's size, mostly for the ions' polarisation beyond it. The motion and its forces are only those within the cell. By the forces that set off that motion, the phonons' mean energy is 63 meV, and so the Huang–Rhys factor is 33. That makes the band 0.86 eV wide at half its height in the cold, and 0.93 eV at 300 K. The two states' parabolas cross 0.07 eV up, which is the classical barrier to capture without light. Any error in HSE06's gap passes into these energies. This capture is at the level (0/−1), 1.85 eV above the valence-band top and 2.86 eV below the conduction-band bottom. That isn't among the levels above, since the state at a charge of −1 seems to miss being stable by 0.29 eV (which isn't settled) where it comes nearest. In that state, it has 6 O at 1.93 to 2.21 Å, where Ta had 6 O at 1.83 to 2.15 Å, and one O atom has moved 0.7 Å off its site, and two O have formed a bond of 1.48 Å."]}, "run_times": {"this_property": ["Our DFT code, r²SCAN single point (14 atoms, 60 k-points): 4 s on 4 vCPUs (AMD EPYC).", "Our DFT code, HSE06 single point with band energies (14 atoms, 36 k-points, bands at 7 k-points): 61 s on 16 vCPUs (AMD EPYC).", "Our DFT code, r²SCAN single point with band energies (14 atoms, 120 k-points, bands at 4 k-points): 8 s on 4 vCPUs (AMD EPYC).", "Our DFT code, r²SCAN DFPT Γ-point phonons, permittivity and Born charges with their ground state (14 atoms, 60 k-points, further k-points of its own for the field's response): 23 s on 16 vCPUs (AMD EPYC).", "pydefect, finite-size charge corrections, 109 runs: 2 to 5 s each on 4 vCPUs, summing to 4.5 min.", "Its runs, timed or not, include those on the perfect crystal, and the semilocal search for the defect's structures."]}}